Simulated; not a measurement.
{"formula": "Si2ON2", "space_group": "Cmc2_1", "property": "point defect", "of": {"defect": "S on O's site"}, "method": {"name": "HSE06 supercell at one k-point, with the atoms relaxed from where r²SCAN left them after a search in PBEsol, and corrected for its size, with r²SCAN's changes of energy in a larger supercell of 160 atoms", "program": "VASP 6.6.1, with our DFT code for the band gap and the permittivities, and pydefect 0.10.1 for the correction", "known_error": "This sort of defect wasn't checked systematically, but donors' levels deeper than 0.1 eV were 0.3 eV from measured ones on average, and anion vacancies' 0.5 eV; it binds localised holes less deeply than our study in r²SCAN, by up to 2 eV in the widest gaps; those tests had no larger supercell and no relaxation in the hybrid. This method failed a later check on impurities of many sorts, though it would have passed without the cases in Ge. It missed 11 of 52 measured levels, and we allowed at most a fifth. With each missed one put at a band edge, it was off by 17% of the gap on average, and a guess of mid-gap by 24%. That leaves out 54 more, which it hadn't settled or hadn't been run for. Of the 33 in hosts other than Ge it missed 2, and was off by 9%, against that guess's 24%."}, "notes": ["Charges from +2 to −4 were calculated, in a supercell of 80 atoms whose images lie 10.5 Å apart. There, at one mean-value k-point, away from Γ, VASP relaxed 28 defect structures with PBEsol, and then, with r²SCAN, the best at each charge that the defect held. A relaxation stops, often at its first step in the second functional, once it is predicted to gain under 4 meV more in the first or 8 meV in the second, and that gain is counted. One that runs out of steps may have up to 50 meV left. The size correction (after Kumagai and Oba) uses a static permittivity of 5.3 to 6.4 by axis.", "An electron that might trap itself beside it wasn't sought.", "The remaining notes are on the crystal's structure and ground state.", "The gap in r²SCAN is typically 20 to 30% too narrow, by our tests."], "caution": "Some of these results are doubtful; see the notes after them.", "values": {"stable_charges": null, "transition_levels": null}, "structure": {"cell": {"a": 8.885, "b": 5.501, "c": 4.856}, "sites": [["Si", "8b", 0.1768, 0.1506, 0], ["O", "4a", 0, 0.2108, 0.0513], ["N", "8b", 0.2183, 0.1241, 0.6552]], "relaxed_in": "r²SCAN", "starting_structure": "a measured one from the Crystallography Open Database"}, "ground_state": {"method": "r²SCAN", "program": "our DFT code", "energy_above_hull_meV_per_atom": 0, "magnetic_order": "none"}, "notes_on_the_results": {"notes": ["VASP then relaxed the perfect cell and eight of the defect's structures in HSE06, on the same lattice. The perfect cell's atoms moved by up to 0.03 Å, which gained 0.02 eV, and the defect's structures were given the same moves beforehand. The valence-band top is the perfect cell's highest level, moved by r²SCAN's step from its k-point to the true top. The gap of 6.59 eV is HSE06's by our DFT code on r²SCAN's structure, less the 0.02 eV by which relaxing narrowed it at the cell's k-point.", "With r²SCAN, VASP also relaxed the states that are stable or nearly so in a larger supercell, of 160 atoms whose images lie 13.2 Å apart, and corrected them likewise. That changed their energies by +0.01 eV at +1, −0.02 eV at 0, −0.04 eV at −1 and −0.02 eV at −2. HSE06 wasn't run in that cell, and its energies at those charges are given the same changes.", "Its levels in HSE06 aren't settled, since the study in r²SCAN, with self-interaction taken out, traps a hole on it, and the hybrid binds it less than that study does, and by under 0.6 eV if at all, starting from a structure from that study.", "Counting from the valence-band top, the study from r²SCAN's energies, in HSE06's gap of 6.61 eV on r²SCAN's structure, has (+1/0) at 0.81 eV; (0/−2) at 5.97 eV. That study's energy at a charge of +1 isn't plain r²SCAN's, whose self-interaction tends to spread a carrier. The trapped hole's energy is taken from its orbital, as calculated in the same structure without that carrier.", "These further numbers aren't settled. By HSE06's own states, at +2, +1, 0, −1, −2, −3 and −4, (+1/0) lies 0.25 eV above the valence-band top, and (0/−2) lies 0.64 eV below the conduction-band bottom.", "This defect has settled charges or levels only in r²SCAN, so no other functional confirms them. The defect wasn't calculated in DD-RSH-CAM."]}, "run_times": {"this_property": ["Our DFT code, r²SCAN single point (10 atoms, 72 k-points): 4 s on 4 vCPUs (AMD EPYC).", "Our DFT code, HSE06 single point with band energies (10 atoms, 60 k-points, bands at 2 k-points): 28 s on 16 vCPUs (AMD EPYC).", "Our DFT code, r²SCAN single point with band energies (10 atoms, 180 k-points, bands at 4 k-points): 5 s on 4 vCPUs (AMD EPYC).", "Our DFT code, r²SCAN DFPT Γ-point phonons, permittivity and Born charges with their ground state (10 atoms, 72 k-points, further k-points of its own for the field's response): 14 s on 16 vCPUs (AMD EPYC).", "pydefect, finite-size charge corrections, 45 runs: 2 to 5 s each on 4 vCPUs (AMD EPYC), summing to 2.0 min.", "Its runs, timed or not, include those on the perfect crystal, and the semilocal search for the defect's structures."]}}